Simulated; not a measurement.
{"formula": "ScPdSb", "space_group": "P6_3mc", "property": "Mössbauer parameters", "of": {"nucleus": "121Sb"}, "method": {"name": "r²SCAN", "program": "dft", "known_error": "In our tests its isomer shifts missed 16 measured ones by 0.5 mm/s on average, and its quadrupole couplings missed 83 measured ones of various elements, three of them Sb's, by 10% in the median."}, "notes": ["The parameters are for atoms at rest. Velocities are for the γ ray of 37.13 keV. The coupling is eQVzz, for the ground level's tabulated quadrupole moment Q of −543 mb (Stone, IAEA, INDC(NDS)-0833, 2021).", "The isomer shift is against InSb, from the density at the nucleus by a straight line that is fitted to the measured shifts of 16 sites. In our tests that line put InSb itself at +0.47 mm/s, and not at zero. How well it ranks similar crystals hasn't been tested.", "Spin–orbit coupling is left out, which can move the gradients at and beside Sb. In our tests it moved some heavy elements' by next to nothing, and Bi's in Bi₂Se₃ by over half."], "structure": {"cell": {"a": 4.446, "c": 7.155}, "sites": [["Sc", "2a", 0, 0, 0], ["Pd", "2b", "1/3", "2/3", 0.1515], ["Sb", "2b", "1/3", "2/3", 0.7708]], "relaxed_in": "r²SCAN", "starting_structure": "a calculated one from the Alexandria database"}, "values": {"sites": {"Sb": {"isomer_shift_mm_per_s": 2.25, "quadrupole_coupling_mm_per_s": -2.82, "Vzz_1e21_V_per_m2": 6.42, "asymmetry": 0, "Vzz_axis": "along c (towards a neighbouring Pd)"}}}, "ground_state": {"method": "r²SCAN", "program": "dft", "energy_above_hull_meV_per_atom": 94, "magnetic_order": "none"}, "notes_on_the_results": {"notes": ["By Löwdin's projections, Sb's valence shell holds 1.55 s and 3.94 p electrons, of which the p orbital along the axis of Vzz holds 1.26 electrons, and the two across it 1.34 each on average. These counts move charge from anions to cations, so they compare only between sites with like neighbours, and to about 0.03 electron. In our tests an imbalance of under 0.2 electron followed the gradient poorly. In a few test crystals an s electron was worth about −19 mm/s of shift, and a p electron +1.", "The remaining notes are on the crystal's structure and ground state.", "The crystal lies 94 meV per atom above another structure of this formula, one from the Materials Project in space group F-43m."]}, "run_times": {"this_property": ["r²SCAN single point with electric field gradients, 2 runs (6 atoms): 15 s (1,764 k-points) and 29 s (3,888 k-points) on 4 vCPUs (AMD EPYC).", "r²SCAN single point (6 atoms, 847 k-points): 26 s on 4 vCPUs (Intel Xeon).", "Together these used 4.7 vCPU-minutes."]}}